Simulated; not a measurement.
{"formula": "TlAgTiF6", "space_group": "P3", "property": "refractive index and optical absorption", "method": {"name": "r²SCAN by independent particles, moved to HSE06's gap, without excitons, local fields, phonons or spin–orbit coupling", "program": "dft", "known_error": "In our tests on 54 crystals with direct gaps over 1.2 eV, it missed the refractive index measured below the gap by 3% on average, while Abbe numbers were about a quarter too high, and absorption near the edge was often only half the measured."}, "notes": ["If p, d or f levels of Tl form a band edge, spin–orbit coupling mixes them, which can brighten a weak or forbidden transition, though not one that parity forbids.", "The onsets rest on HSE06's gap, which is too narrow in such halides, and leave out excitons, which lower a real edge and so take back part of that error. In our tests on five, that gap lay from 1.5 eV under the measured edge of absorption to 0.3 above it.", "In our tests on five halides of Tl or Pb, HSE06's gap with the coupling was 0.4 to 1.0 eV narrower than the measured one.", "The remaining notes are on the crystal's structure and ground state.", "r²SCAN puts Cu's and Ag's filled d levels too high, so such a compound's gap is typically 1 to 2 eV too narrow, and can close.", "With spin–orbit coupling a gap in r²SCAN is usually too narrow, so it needn't be nearer the real one than the gap without."], "caution": "Some of these results are doubtful; see the notes after them.", "values": {"refractive_index_at_long_wavelengths": 1.69, "electronic_permittivity": 2.86, "refractive_index_at_589_nm": 1.72, "refractive_index_at_589_nm_by_polarisation": {"across c": 1.73, "along c": 1.7}, "birefringence_at_long_wavelengths": 0.024, "birefringence_at_589_nm": 0.027, "abbe_number": 35, "onset_of_direct_absorption_at_1_per_μm_eV": 4.82, "onset_above_band_gap_eV": 0.13, "onset_of_direct_absorption_at_10_per_μm_eV": 4.85, "direct_absorption_at_589_nm_per_μm": 0, "efficiency_of_an_ideal_solar_cell_0.5_μm_thick_by_direct_absorption_percent": 0.0}, "structure": {"cell": {"a": 5.771, "c": 5.048}, "sites": [["Tl", "1a", 0, 0, 0], ["Ag", "1b", "1/3", "2/3", 0.4613], ["Ti", "1c", "2/3", "1/3", 0.6073], ["F", "3d", 0.3711, 0.2671, 0.3932], ["F", "3d", 0.4694, 0.0293, 0.8154]], "relaxed_in": "r²SCAN", "starting_structure": "a calculated one from the Alexandria database"}, "ground_state": {"method": "r²SCAN", "program": "dft", "energy_above_hull_meV_per_atom": 26, "magnetic_order": "none"}, "notes_on_the_results": {"notes": ["Every transition is moved up by 1.35 eV, which makes the least direct gap 4.82 eV, as in HSE06. The band gap in HSE06 is 4.69 eV, and without phonons nothing is absorbed between the two. The spectrum's run in the DFT code moved the transitions up by 1.42 eV, and our own script moved them from there to HSE06's direct gap, keeping their dipoles and finding the change in ε₁ by the Kramers–Kronig relation.", "The transition across r²SCAN's least direct gap, at L, is weak: its Kane energy 2|p|²/m is 0.05 eV, as a mean over polarisations (0.06 across c and 0.02 along c). The first transition at that point whose mean Kane energy is 1 eV or more lies 3.05 eV higher. But absorption is strong just above that gap, so the transition across the least direct gap doesn't describe the edge.", "Up to 12 eV, the mean ε₂, smoothed by 0.1 eV, has 5 peaks, of which the lowest in energy and the most prominent are 0.87 at 4.9 eV, 1.4 at 5.5 eV, 4.9 at 7.9 eV and 3.9 at 9.9 eV.", "The mean indices, the absorption, its onsets and the efficiency are from n and k averaged over the three principal polarisations, whose permittivities are the eigenvalues of the complex tensor. The electronic permittivity is the mean of those eigenvalues in the static limit, and so needn't be the mean index squared.", "Spin–orbit coupling, which is left out, narrows the least direct gap by 0.06 eV, and may move the onsets by as much.", "The remaining notes are on the crystal's structure and ground state.", "The crystal's relaxation began in space group P1 with 9 atoms in the primitive cell, and ended within 0.03 Å of the higher symmetry of space group P3."]}, "run_times": {"this_property": ["HSE06 single point with band energies, 2 runs (9 atoms, 36 k-points): 20 s (bands at 2 k-points) and 27 s (bands at 9 k-points) on 16 vCPUs (Intel Xeon).", "HSE06 single point with band energies, 2 runs (9 atoms, 36 k-points): 15 s (bands at 1 k-point) and 39 s (bands at 5 k-points) on 16 vCPUs (Intel Xeon).", "r²SCAN single point with independent-particle optics (9 atoms, 120 k-points, 60-point k-mesh for the optics, 79 bands, k·p interpolation between the k-points): 75 s on 4 vCPUs (Intel Xeon).", "r²SCAN single point with independent-particle optics (9 atoms, 120 k-points, 1 k-point for the optics, 21 empty bands): 48 s on 4 vCPUs (Intel Xeon).", "Together these used 35 vCPU-minutes.", "Of these, the runs added for an absorption spectrum (methods run: r²SCAN) used 8.2 vCPU-minutes.", "A calculation may also rest on runs that weren't added for it."]}}